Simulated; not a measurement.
{"formula": "MnSc2Se4", "space_group": "C2/m", "property": "effective masses", "method": {"name": "r²SCAN without spin–orbit coupling or phonons, as the bare bands' conductivity masses, averaged over each edge's carriers at 300 K", "program": "The DFT code and BoltzTraP2 26.3.1", "known_error": "We have no test on magnets, whose masses depend strongly on the functional."}, "notes": ["A carrier's mass is the harmonic mean over directions.", "The distance to the next band is the least at one k-point, among the states within 0.1 eV of the edge.", "The moments are held in their order, which a real crystal may have lost at 300 K. Another order, even of nearly the same energy, can halve or double a heavy mass.", "The remaining notes are on the crystal's structure and ground state.", "r²SCAN can choose the wrong magnetic order, or give one to a crystal that really has none."], "caution": "The crystal's structure or ground state is in some doubt; see the notes after the results.", "structure": {"cell": {"a": 14.194, "b": 3.839, "c": 6.692, "beta": 117.64}, "sites": [["Mn", "2a", 0, 0, 0], ["Sc", "4i", 0.2634, 0, 0.2758], ["Se", "4i", 0.1221, 0, 0.4443], ["Se", "4i", 0.3684, 0, 0.0244]], "relaxed_in": "r²SCAN", "starting_structure": "a calculated one from the Alexandria database"}, "values": {"electron_mass_mₑ": 0.77, "electron_masses_by_direction_mₑ": {"along b": 0.36, "at 5° from c": 1.3, "at 5° from the normal to the bc plane": 2.9}, "electron_density_of_states_mass_mₑ": 1.6, "effective_density_of_conduction_states_at_300_K_per_cm3": 5.3e+19, "distance_to_the_next_conduction_band_of_its_spin_eV": 0.24, "hole_mass_mₑ": 0.57, "hole_masses_by_direction_mₑ": {"along b": 0.34, "at 2° from c": 0.66, "at 2° from the normal to the bc plane": 1.2}, "hole_density_of_states_mass_mₑ": 0.65, "effective_density_of_valence_states_at_300_K_per_cm3": 1.3e+19, "distance_to_the_next_valence_band_of_its_spin_eV": 0.0}, "ground_state": {"method": "r²SCAN", "program": "dft", "energy_above_hull_meV_per_atom": 15, "magnetic_order": "antiferromagnetic"}, "notes_on_the_results": {"notes": ["The magnetic cell is twice as large as the crystal's primitive cell. That folds the bands, so the next band can be the same one, brought from another wavevector.", "The remaining notes are on the crystal's structure and ground state.", "The crystal lies 15 meV per atom above another structure of this formula, one from the Materials Project in space group Fd-3m.", "Without a U, the gap in r²SCAN of a compound with moments on an open d shell can be several times too narrow."]}, "run_times": {"this_property": ["r²SCAN single point with band energies, 6 runs (14 atoms, 120 k-points, spin-polarised): from 17 s (bands at 55 k-points) to 59 s (bands at 255 k-points) on 16 vCPUs (AMD EPYC), summing to 4.4 min.", "BoltzTraP2, band interpolation and Boltzmann transport (14 atoms, 18 bands, 782 irreducible k-points): 28 s on 4 vCPUs (Intel Xeon).", "Together these used 72 vCPU-minutes."]}}